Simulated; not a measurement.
{"formula": "Y2ScGa9", "space_group": "P4/mmm", "property": "optical response and colour of a metal", "method": {"name": "r²SCAN", "program": "dft", "known_error": "In our tests on 21 metals, its reflectance near 633 nm missed the measured one by 4 percentage points in the median, but by 19 to 28 in copper, TiN and AuAl₂, and in an earlier test by 38 in VN."}, "notes": ["The spectrum is that of independent particles, without local fields or spin–orbit coupling. The free electrons' damping isn't calculated, but taken as 0.1 eV. The transitions between bands are smeared by 0.1 eV, and their lifetimes, which would smooth peaks and dips, are left out.", "A reflectance is a flat surface's at normal incidence, and the colour is that of its mirror reflection in daylight. They and ε are means over polarisations. The film is free-standing and has that mean ε, and the sunlight is AM1.5G. The sphere is far smaller than the wavelength, and a value for a range is a mean over photon energy.", "The lowest plasmon is taken as the first energy at which ε₁ rises through zero with an ε₂ under 2, or under 5 if that zero is sharp. The strongest peak of energy loss can lie far higher. Over 8 eV ε₁ often grazes zero, so the plasmon can be many eV wide, and another zero could have counted. Its energy hasn't been tested against measurement."], "structure": {"cell": {"a": 4.193, "c": 12.579}, "sites": [["Y", "2g", 0, 0, 0.3284], ["Sc", "1a", 0, 0, 0], ["Ga", "1c", 0.5, 0.5, 0], ["Ga", "2e", 0, 0.5, 0.5], ["Ga", "2h", 0.5, 0.5, 0.3338], ["Ga", "4i", 0, 0.5, 0.1579]], "relaxed_in": "r²SCAN", "starting_structure": "a calculated one from the Alexandria database"}, "values": {"unscreened_plasma_energy_of_free_electrons_eV": 6.38, "least_unscreened_plasma_energy_over_polarisations_eV": 6.33, "polarisation_of_plasmon_and_onset": "none, as they are those of the mean ε", "lowest_plasmon_eV": 14.33, "interband_onset_eV": null, "reflectance_percent": {"450 nm": 70, "550 nm": 72, "633 nm": 69, "650 nm": 69}, "permittivity_at_633_nm": {"ε1": -12, "ε2": 36}, "interband_ε2": {"0.5 eV": 66, "0.75 eV": 24, "1 eV": 19, "1.25 eV": 36, "1.5 eV": 43, "2 eV": 35, "3 eV": 14, "5 eV": 7.6}, "plasmonic_quality_−ε1/ε2_at_633_nm": 0.35, "colour_CIELAB": {"L*": 88, "a*": -3, "b*": 1, "C*": 3}, "sunlight_absorbed_by_an_opaque_piece_percent": 29, "daylight_through_a_10_nm_film_percent": 12, "width_of_hyperbolic_range_eV": 0.0, "absorption_of_a_small_sphere_in_water_um2_per_um3": {"400 to 700 nm": 9.9, "700 to 1350 nm": 3.7}, "mean_interband_ε2_from_800_to_2500_nm": 33}, "ground_state": {"method": "r²SCAN", "program": "dft", "energy_above_hull_meV_per_atom": 39, "magnetic_order": "none"}, "notes_on_the_results": {"notes": ["The free electrons' plasma energy is 6.38 eV (6.4 across c and 6.3 along c). The mean ε₁ first rises through zero at 1.20 eV, but with an ε₂ of 34 that is too damped to count as a plasmon. The lowest zero that is sharp, or has little loss, is the plasmon at 14.33 eV.", "Up to 8 eV, the mean ε₂ of the transitions between bands has a local peak of 43 at 1.5 eV. It is already over 1 at 0.3 eV, the lowest energy that is looked at, so no onset is given. A clear window, in which it stays under 1 just above the plasmon, is looked for only where the plasmon lies under 5 eV.", "The absorption of a small sphere of it in water has no strong, clear peak between 0.5 and 5 eV, but rises to 70 μm² per μm³ by 5 eV. The sphere's plasmon needs ε₁ near −3.5 and a small ε₂.", "From 1.18 eV to 1.23 eV, ε₁ is negative for one polarisation and positive for another. But to count as hyperbolic it has to be larger in size than ε₂ in both, and no such range is 0.05 eV wide. Within that stretch it comes nearest at 1.20 eV, where ε is 0.86 + 35i across c and −1.2 + 34i along c."]}, "run_times": {"this_property": ["r²SCAN single point with independent-particle optics (12 atoms, 288 k-points, 158 bands, k·p interpolation between the k-points): 2.0 min on 4 vCPUs (AMD EPYC)."]}}